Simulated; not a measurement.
{"formula": "C8H2N10O9", "space_group": "Fdd2", "property": "spin–orbit splittings at the band edges", "method": {"name": "r²SCAN with spin–orbit coupling", "program": "dft", "known_error": "In our tests on 11 semiconductors with no atom heavier than tellurium, r²SCAN's split-off energies were typically 5% under the measured ones (in Carrier and Wei, arXiv:cond-mat/0403409), while its gaps are usually too narrow, and its spin splittings have had only one test against measurement (Sakano et al., arXiv:1205.3005)."}, "notes": ["The bands, and so the gap, were made self-consistent with spin–orbit coupling, with no atom moved.", "Coordinates of k are in the reciprocal axes of the conventional cell.", "The remaining notes are on the crystal's structure and ground state.", "In a crystal of molecules, the gap in r²SCAN+rVV10 was typically 35 to 45% narrower than by G₀W₀ in our tests."], "structure": {"cell": {"a": 17.323, "b": 30.244, "c": 5.036}, "sites": [["C", "16b", 0.0519, 0.0179, 0], ["C", "16b", 0.0501, 0.326, 0.63], ["C", "16b", 0.1188, 0.0397, 0.1114], ["C", "16b", 0.1231, 0.0678, 0.3363], ["H", "16b", 0.0211, 0.3463, 0.774], ["O", "8a", 0, 0, 0.168], ["O", "16b", 0.0027, 0.4128, 0.8724], ["O", "16b", 0.0776, 0.1099, 0.6755], ["O", "16b", 0.0897, 0.2122, 0.6844], ["O", "16b", 0.1053, 0.1794, 0.0672], ["N", "16b", 0.0146, 0.3039, 0.4328], ["N", "16b", 0.0341, 0.0117, 0.7526], ["N", "16b", 0.0617, 0.0893, 0.4724], ["N", "16b", 0.0694, 0.196, 0.8891], ["N", "16b", 0.0609, 0.2816, 0.2674]], "relaxed_in": "r²SCAN+rVV10", "starting_structure": "a measured one from the Crystallography Open Database"}, "values": {"r²SCAN_gap_without_the_coupling_eV": 2.9, "r²SCAN_gap_with_the_coupling_eV": 2.9, "valence_top_at": "Γ", "conduction_bottom_at": "zone-boundary point k = (0.5, 0.5, 0.5)", "valence_spin_splitting_meV": 0, "valence_spin_splitting_coefficient_α_eV_Å": "under 0.05", "conduction_spin_splitting_meV": 0, "conduction_spin_splitting_coefficient_α_eV_Å": "under 0.05"}, "ground_state": {"method": "r²SCAN+rVV10", "program": "dft", "energy_above_hull_meV_per_atom": 763, "magnetic_order": "none"}, "notes_on_the_results": {"notes": ["Without the coupling, neither edge is a threefold level that lies clear of the other bands, so no split-off energy is given.", "Spins at the valence edge: the band's two branches lie within 1 meV of each other. Near Γ they have no splitting that is linear in k, or one with a coefficient under 0.05 eV Å.", "Spins at the conduction edge: the band's two branches lie within 1 meV of each other. Near the zone-boundary point k = (0.5, 0.5, 0.5) they have no splitting that is linear in k, or one with a coefficient under 0.05 eV Å."]}, "run_times": {"this_property": ["r²SCAN single point, 2 runs (58 atoms): 20 s (20 k-points) and 45 s (80 k-points) on 16 vCPUs (Intel Xeon).", "r²SCAN single point with band energies, 3 runs (58 atoms, 20 k-points): from 15 s (bands at 10 k-points) to 45 s (bands at 40 k-points) on 16 vCPUs, summing to 90 s.", "r²SCAN+SOC single point with band energies (58 atoms, 20 k-points, with a search for the band edges over many further k-points): 4.0 min on 16 vCPUs (Intel Xeon).", "Together these used 1.8 vCPU-hours."]}}